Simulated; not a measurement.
{"formula": "Na2Ga2GeO6", "space_group": "C2/m", "property": "point defect", "of": {"defect": "O vacancy", "site": ["O", "8j", 0.222, 0.1626, 0.6887]}, "method": {"name": "r²SCAN supercell at one k-point, searched from several starting structures in PBEsol, corrected for its size, and set against HSE06's band edges", "program": "VASP 6.6.1, with our DFT code for the band edges and the permittivity, and pydefect 0.10.1 for the correction", "known_error": "Seven anion vacancies' levels were 0.6 eV from measured ones on average; formation energies were 0.5 eV off for Schottky and Frenkel pairs, nearly all in halides, and a like calculation of neutral oxygen vacancies was 0.8 eV off."}, "notes": ["The remaining notes are on the crystal's structure and ground state.", "The gap in r²SCAN is typically 20 to 30% too narrow, by our tests."], "caution": "Some of these results are doubtful; see the notes after them.", "structure": {"cell": {"a": 5.074, "b": 8.725, "c": 5.719, "beta": 107.57}, "sites": [["Na", "4g", 0, 0.1696, 0], ["Ga", "4h", 0, 0.3344, 0.5], ["Ge", "2c", 0, 0, 0.5], ["O", "4i", 0.254, 0, 0.3145], ["O", "8j", 0.222, 0.1626, 0.6887]], "relaxed_in": "r²SCAN", "starting_structure": "a calculated one from the Alexandria database"}, "values": {"host_band_gap_eV": 5.15, "stable_charges": [2, 1, 0], "further_charges_may_be_stable": true, "transition_levels": [{"charges": "+2/+1", "above_valence_band_eV": 2.9, "below_conduction_band_eV": 2.25}, {"charges": "+1/0", "above_valence_band_eV": 3.17, "below_conduction_band_eV": 1.98}], "formation_energy_with_fermi_level_at_valence_band_top_eV": {"+2": -3.57, "+1": -0.67, "0": 2.5}, "formation_energy_with_fermi_level_in_mid_gap_eV": 1.58, "growth_for_these_energies": {"favours_the_defect": "most", "chemical_potentials_from_elements_at_0_K_eV": {"O": -2.85}, "in_equilibrium_with": ["the phases into which the crystal would decompose, in its place", "elemental Ge", "solid NaGaO₂ from the Materials Project", "solid NaGaGeO₄ (structure by analogy)"]}, "opposite_growth": {"chemical_potentials_from_elements_at_0_K_eV": {"O": -1.1}, "in_equilibrium_with": ["the phases into which the crystal would decompose, in its place", "O₂ gas at 1000 K and 1 bar"], "adds_to_formation_energy_eV": 1.75}, "unpaired_electrons": {"+2": 0, "+1": 1, "0": 0}, "capture_of_a_carrier": {"charge_before": 1, "captures": "hole", "zero_phonon_line_eV": 2.9, "relaxation_energy_eV": 1.35, "mean_phonon_energy_meV": 54, "huang_rhys_factor": 24.9, "classical_barrier_to_nonradiative_capture_eV": 0.44, "emission_peak_if_radiative_eV": 1.55, "emission_width_at_300_K_eV": 0.72}}, "ground_state": {"method": "r²SCAN", "program": "our DFT code", "energy_above_hull_meV_per_atom": 12, "magnetic_order": "none"}, "notes_on_the_results": {"notes": ["Charges from +2 to 0 were calculated, in a supercell of 88 atoms whose images lie 10.1 Å apart. There, at one mean-value k-point, away from Γ, VASP relaxed seven defect structures with PBEsol, and then, with r²SCAN, the best at each charge that the defect held. A relaxation stops, often at its first step in the second functional, once it is predicted to gain under 4 meV more in the first or 8 meV in the second, and that gain is counted. One that runs out of steps may have up to 50 meV left. The size correction (after Kumagai and Oba) uses a static permittivity of 5.2 to 11.1 by axis. Of two sites it is on the one that is lowest at a charge of +2, by 0.32 eV in PBEsol. Its other charges were started only there, and on another site its levels may differ.", "Aligned by the mean electrostatic potential, HSE06's valence-band top lies 0.80 eV below r²SCAN's, and its conduction-band bottom 0.28 eV above r²SCAN's, whose gap is 4.07 eV with the supercell's settings. Unless it is said below, a deep level stays put while those edges move, so its depth changes by that edge's shift.", "At a charge of +2, its nearest Ge (at first 1.93 Å away) moves about 0.25 Å outwards, and its 2 nearest Ga (at first 1.99 to 2.02 Å away) move about 0.25 Å outwards. At a charge of +1, with one unpaired electron and 55% of the atoms' spin on one Ge and three O, its nearest Ge (at first 1.93 Å away) moves about 0.05 Å outwards, and its 2 nearest Ga (at first 1.99 to 2.02 Å away) move about 0.1 Å outwards. At a charge of 0, its nearest Ge (at first 1.93 Å away) moves about 0.15 Å inwards, and its 2 nearest Ga (at first 1.99 to 2.02 Å away) move about 0.05 Å outwards.", "These energies put the crystal 12 meV per atom above its competing phases of other formulas, which is within the functional's error, so it is taken as level with them, which narrows the chemical potentials' range or fixes them.", "At a charge of +1 the defect can capture a hole from the valence-band top, which frees 2.90 eV. The atoms then move, by 2.5 amu^½ Å in mass-weighted distance, and give 1.35 eV to phonons, so the emission peaks at 1.55 eV. Of that relaxation, 0.41 eV is the correction for the cell's size, mostly for the ions' polarisation beyond it. The motion and its forces are only those within the cell. By the forces that set off that motion, the phonons' mean energy is 54 meV, and so the Huang–Rhys factor is 25. That makes the band 0.64 eV wide at half its height in the cold, and 0.72 eV at 300 K. The two states' parabolas cross 0.44 eV up, which is the classical barrier to capture without light. Any error in HSE06's gap passes into these energies. Stiff modes rule the phonons' mean energy, so the Huang–Rhys factor is a lower bound. The hole is taken from its band's edge, though by this method it first traps itself in this crystal, by 0.71 eV, which would lower the zero-phonon line by as much. In our tests in GaN, this method's emission peaks were 0.15 to 0.9 eV too low.", "No run was made at a negative charge, since the search stops where PBEsol shows no level of the defect's own for more electrons, so such a state isn't ruled out.", "O₂ is taken as no richer than at 1000 K and 1 bar, and all else is at 0 K. With the Fermi level less than 1.78 eV above the valence-band top its energy is below zero, so it would form until it had pushed the Fermi level back.", "HSE06 often makes so wide a gap too narrow, by a few tenths of an eV or, in the widest, by over 2 eV, so levels may lie further from one edge or both than is given, and one just inside the true gap may be missed. The edges' error also passes into the formation energies of charged states, and of those with a shallow or localised carrier."]}, "run_times": {"this_property": ["Our DFT code, r²SCAN single point (11 atoms, 84 k-points): 10 s on 4 vCPUs (Intel Xeon).", "Our DFT code, HSE06 single point with band energies (11 atoms, 45 k-points, bands at 3 k-points): 18 s on 16 vCPUs (AMD EPYC).", "Our DFT code, r²SCAN single point with band energies (11 atoms, 180 k-points, bands at 4 k-points): 20 s on 4 vCPUs (Intel Xeon).", "Our DFT code, r²SCAN DFPT Γ-point phonons, permittivity and Born charges with their ground state (11 atoms, 84 k-points, further k-points of its own for the field's response): 32 s on 16 vCPUs (Intel Xeon).", "pydefect, finite-size charge corrections, 9 runs: 2 s each on 4 vCPUs, summing to 18 s.", "Its runs, timed or not, include those on the perfect crystal, and any on an element, but not those behind its hull of competing phases."]}}